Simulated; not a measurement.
{"formula": "Sc2Ni6C", "space_group": "Fm-3m", "property": "electric field gradients and quadrupole couplings", "method": {"name": "r²SCAN", "program": "our DFT code", "known_error": "In our tests on 74 crystals, 83 quadrupole couplings of various elements lay typically 10% from the measured ones, and within 25% four times in five, though small ones can be far off."}, "notes": ["The gradients are for atoms at rest. Vzz is the tensor's principal value of largest size. A coupling is the size of eQVzz/h, for the isotope's tabulated quadrupole moment Q (Stone, IAEA, INDC(NDS)-0833, 2021).", "The gradient at Ni is less sure than the known error says. In our repeats of gradients over 0.3 × 10²¹ V/m² that passed our other checks, our DFT code's and VASP's sizes differed by over a quarter at 17 of 48 sites of Ni and 12 of 44 of Ir, against 4% of all others."], "structure": {"cell": {"a": 7.491}, "sites": [["Sc", "8c", 0.25, 0.25, 0.25], ["Ni", "24e", 0.2555, 0, 0], ["C", "4a", 0, 0, 0]], "relaxed_in": "r²SCAN", "starting_structure": "a calculated one from the Alexandria database"}, "values": {"sites": {"Sc": {"Vzz_1e21_V_per_m2": 0.0}, "Ni": {"Vzz_1e21_V_per_m2": -0.75, "asymmetry": 0.0, "Vzz_axis": "along ⟨100⟩ (towards a neighbouring C)", "isotope": "61Ni", "quadrupole_coupling_size_MHz": 2.95, "highest_NQR_line_MHz": 1.48}, "C": {"Vzz_1e21_V_per_m2": 0.0}}}, "ground_state": {"method": "r²SCAN", "program": "our DFT code", "energy_above_hull_meV_per_atom": 7, "magnetic_order": "none"}, "notes_on_the_results": {"notes": ["Among the atoms of Ni, Vzz lies along 3 different directions.", "By Löwdin's projections, Ni's d orbitals hold 8.86 electrons, and dxy + dx²−y² − (dxz + dyz)/2 − dz² is +0.20, with z along the axis of Vzz. These counts move charge from anions to cations, so they compare only between sites with like neighbours, and to about 0.03 electron. A positive imbalance makes Vzz more positive, but uneven p orbitals, which aren't counted, often outweigh it."]}, "run_times": {"this_property": ["Our DFT code, r²SCAN single point with electric field gradients, 2 runs (9 atoms): 13 s (12×12×12 k-mesh) and 23 s (16×16×16 k-mesh) on 4 vCPUs (AMD EPYC).", "Our DFT code, r²SCAN single point (9 atoms, 1,024 k-points): 14 s on 4 vCPUs (AMD EPYC).", "Together these used 3.3 vCPU-minutes."]}}